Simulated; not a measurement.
{"formula": "Na2Nb4O11", "space_group": "Cc", "property": "spontaneous polarisation and its reversal", "method": {"name": "r²SCAN, by the Berry phase along a path from a relaxed non-polar structure, at 0 K", "program": "The DFT code, with our own scripts for that structure, the path, the branch and the barrier", "known_error": "In our tests on 22 ferroelectric phases, the polarisation at 0 K was typically 28% from the one measured at finite temperature and usually too high, by half or more in all five with barriers under 5 meV per atom. At worst it was 6.6 times the measured one in SrBi₂Ta₂O₉ and 3.5 times in Sn₂P₂S₆, or 1.9 and 2.3 times other published values, which we took up only after seeing those misses. No measurement tests the barrier or the field."}, "notes": ["The polarisation is the change from the reference, a non-polar structure halfway to the reversed crystal, on the one branch that the Berry phase follows over 5 points of a path from there to the crystal, which are interpolated and not relaxed. It is the charge that this route carries, and one that moves other atoms, or turns whole molecules, can give another size or the opposite sign.", "The components add as vectors along the cell's oblique axes, and so aren't projections.", "The reference was relaxed with its symmetry held, and is given with its own axes, origin and order of sites.", "The shifts of the crystal's sites run from the reference to the crystal, and are measured from the mean of the O atoms.", "The reference is the top of the path. Another route could be easier.", "The ideal field comes from the path's steepest slope of the energy against the polarisation, with the whole crystal turning over at once. Real crystals switch at far lower fields, by moving the walls between domains, if they don't break down first.", "Of six far references that were found, DFT was given only the two that a learned potential, PET-OMat, chose after relaxing each itself. No value here is the potential's.", "References were sought only in the crystal's primitive cell. An antipolar order that needs a larger cell wasn't tried, and could lie far lower, even below the crystal.", "The remaining notes are on the crystal's structure and ground state.", "In a wide-gap oxide of Ti, V, Nb, Ta, Mo or W, the gap in r²SCAN is typically 0 to 15% below the measured edge of absorption, by our tests."], "caution": "Some of these results are doubtful; see the notes after them.", "values": {"spontaneous_polarisation_μC_per_cm2": 18.2, "switching_barrier_upper_bound_meV_per_atom": 1.5, "polar_well_depth_upper_bound_meV_per_atom": 1.5, "ideal_switching_field_upper_bound_MV_per_cm": 1.7, "its_components_along_the_axes_μC_per_cm2": {"a": -14.6, "c": -15.7}, "quanta_between_branches_μC_per_cm2": {"a": 42.8, "c": 49.4}, "shifts_along_the_polarisation_Å": {"Na1": 0.07, "Na2": 0.03, "Nb1": 0.13, "Nb2": 0.0, "Nb3": 0.14, "Nb4": -0.01, "O1": 0.0, "O2": 0.02, "O3": 0.0, "O4": 0.0, "O5": -0.02, "O6": -0.03, "O7": 0.02, "O8": -0.01, "O9": 0.01, "O10": 0.0, "O11": -0.01}, "reference_band_gap_eV": 3.19, "reference_energy_above_the_crystal_meV_per_atom": 1.5, "reference_structure": {"space_group": "C2/c", "cell": {"a": 10.987, "b": 6.142, "c": 12.743, "beta": 106.83}, "sites": [["Na", "8f", 0.086, 0.2443, 0.5058], ["Nb", "4c", 0.25, 0.25, 0], ["Nb", "4e", 0, 0.8763, 0.25], ["Nb", "8f", 0.1777, 0.4237, 0.2492], ["O", "4e", 0, 0.5119, 0.25], ["O", "8f", 0.0819, 0.1413, 0.9087], ["O", "8f", 0.1159, 0.1324, 0.247], ["O", "8f", 0.157, 0.2488, 0.7188], ["O", "8f", 0.1614, 0.4089, 0.0921], ["O", "8f", 0.2342, 0.4869, 0.4068]]}}, "structure": {"cell": {"a": 11.039, "b": 6.122, "c": 12.738, "beta": 106.21}, "sites": [["Na", "4a", 0, 0.2386, 0], ["Na", "4a", 0.1775, 0.2477, 0.5122], ["Nb", "4a", 0.087, 0.1252, 0.7477], ["Nb", "4a", 0.2694, 0.4224, 0.2587], ["Nb", "4a", 0.3289, 0.2401, 0.0021], ["Nb", "4a", 0.4152, 0.0764, 0.7602], ["O", "4a", 0.0125, 0.1358, 0.5983], ["O", "4a", 0.0915, 0.4841, 0.7568], ["O", "4a", 0.172, 0.1367, 0.9197], ["O", "4a", 0.2076, 0.1332, 0.2567], ["O", "4a", 0.2506, 0.2479, 0.7292], ["O", "4a", 0.2572, 0.4103, 0.1026], ["O", "4a", 0.3234, 0.5132, 0.9156], ["O", "4a", 0.3586, 0.0118, 0.6028], ["O", "4a", 0.4356, 0.2537, 0.2894], ["O", "4a", 0.4302, 0.0897, 0.9171], ["O", "4a", 0.478, 0.3638, 0.7618]], "relaxed_in": "r²SCAN", "starting_structure": "a measured one from the Crystallography Open Database"}, "ground_state": {"method": "r²SCAN", "program": "dft", "energy_above_hull_meV_per_atom": 6, "magnetic_order": "none"}, "notes_on_the_results": {"notes": ["The path has a gap at every point that was calculated.", "The search went on to far references, which take a large shear, or a shift of over 1.2 Å for some atom or 0.56 Å as a root mean square. Their paths' values are printed only for comparison, since a real crystal may well not switch by so long a route.", "A far one, in space group P-1, lies 135 meV per atom above the crystal. Its unrelaxed path's barrier is 727 meV per atom, and it carries 56.1 μC/cm²."]}, "run_times": {"this_property": ["r²SCAN relaxation, 6 runs (34 atoms): from 11 s (24 k-points, 2 steps) to 73 s (24 k-points, 17 steps) on 16 vCPUs (Intel Xeon), summing to 3.5 min.", "r²SCAN single point with band energies, 4 runs (34 atoms): from 15 s (30 k-points, bands at 30 k-points) to 45 s (24 k-points, bands at 60 k-points) on 16 vCPUs (Intel Xeon), summing to 1.8 min.", "r²SCAN single point with Berry-phase polarisation, 5 runs (34 atoms, 32 k-points): 37 to 50 s each on 4 vCPUs (Intel Xeon), summing to 3.7 min.", "r²SCAN single point with Berry-phase polarisation, 10 runs (34 atoms, 32 k-points): 9 to 30 s each on 16 vCPUs, summing to 3.4 min.", "The learned potential PET-OMat, screening of polarisation-switching paths (34 atoms, 6 paths): 86 s on 4 vCPUs (AMD EPYC).", "r²SCAN single point, 2 runs (34 atoms): 25 s (108 k-points) and 25 s (96 k-points) on 16 vCPUs (Intel Xeon).", "Together these used 2.9 vCPU-hours."]}}